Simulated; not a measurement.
{"subject": "Diffusion of one Pt adatom on bare TiN(111), ending in Ti", "series": ["Adatoms on bare TiN(111), ending in Ti, in which the adatom changes", "Pt adatoms on bare faces of compounds and semiconductors, in which the substrate changes"], "substrate": "The cell has Ti₄₈N₃₆O₁₂ and one adatom, in 10.35 × 10.35 Å at 120°, and is 23.7 Å high. The slab was cut from the bulk crystal, with 7 atomic layers, of which 4 are Ti. The lowest 3 are held at the bulk's places. A held layer of O covers its back. Its lattice constants are r²SCAN+rVV10's. This slab's lowest state is magnetic in r²SCAN+rVV10, and more weakly so in RPBE, which wasn't checked against a measurement. In rev-vdW-DF2 the slab's moments of over 0.3 μB are all parallel. The clean slab was relaxed in each semilocal method, also from one random shake, which found nothing lower by over 0.02 eV.", "method": {"rev-vdW-DF2": "Plane-wave PAW in the DFT code, with a cutoff of 510 eV (the middle of a smooth one), 3 × 3 k-points centred on Γ, Gaussian smearing of 0.15 eV extrapolated to zero, and a dipole correction. Spin is collinear, with a free moment. Each site and saddle is converged to 0.03 eV/Å on DFT's own forces, and each saddle's DFT curvature along its path is negative or nearly zero, unless a doubt says otherwise. Forces had an SCF tolerance of 1e-6 eV an atom, which is looser than the default. Each energy had the default, and the program's search for lower electronic states. In a magnetic slab that search keeps the order of the slab's moments.", "r²SCAN+rVV10": "Converged in the same way in the same cell, with a cutoff of 570 eV. Its points began at rev-vdW-DF2's, and it had no search of its own for other sites or paths.", "RPBE": "Converged in the same way in the same cell, with a cutoff of 510 eV. Its points began at rev-vdW-DF2's, and it had no search of its own for other sites or paths.", "search": "The learned potential PET-MAD-S v1.6.0, corrected to this case's 14 rev-vdW-DF2 points, proposed the structures. From 6 unlike places it found 2 sites and traced 2 paths between sites. Exchange with the surface's atoms isn't covered. Every energy here is DFT's, but which sites a saddle joins, and the stability of each point in other directions, rest on that corrected potential.", "left_out": "The energies have no zero-point or thermal part, and no spin–orbit coupling. The cell is neutral, and the surface has no defects but those named."}, "known_errors": ["Against 87 measured barriers on flat faces, mostly of metals, r²SCAN+rVV10's median error is 26% (0.08 eV), more often too high than too low, which misses our mark of 20%. Between cases that share an adatom or a substrate and differ by over 0.1 eV, it has the right order in 169 of 186 pairs, with a mean error of 47% of the mean difference. The measurements have errors too, and those of different laboratories sometimes differ severalfold. Only 9 of them aren't on metals (Ge(001), Si(001), TiO2(110), graphene), and there the median error is 31% (0.09 eV), or 26% in PBEsol.", "Against 26 measured adsorption energies of metal atoms, nearly all on metals, r²SCAN+rVV10's median error is 26% (0.53 eV; always guessing the measured median gives 15%), and it binds too strongly in 21. That misses our mark of 10%.", "A harder search from other starts, begun on another potential, was made for 19 random cases of this sort (4 slower ones, on the less symmetric faces above all, had not ended, and may do worse). It changed 1 of 18 barriers by over 0.03 eV (+0.12 eV), and 3 more had a value in only one of the searches. Rearranged structures are only met by chance, and it met one over 0.1 eV below the usual search's lowest in 4 of those cases. In one its lowest site was 0.1 eV (3%) lower.", "Thicker or wider slabs of this sort weren't tried with an adatom."], "meanings": "An adsorption energy is from the clean slab and the free atom, and is negative where the atom binds. A barrier for hopping is the highest saddle on the lowest route that was found from the adatom's lowest site to a copy of it, less that site's energy. A structure counts as rearranged, and not as a site, if an atom of the slab has left its place, or if the adatom lies over 2 Å below where it would touch the slab from above (by covalent radii).", "doubts": ["Some of these results are doubtful; see the notes after them."], "energies_eV": {"barrier for hopping, in the easiest direction": {"rev-vdW-DF2": 0.257, "r²SCAN+rVV10": 0.271, "RPBE": 0.234}, "adsorption energy": {"rev-vdW-DF2": -7.113, "r²SCAN+rVV10": -7.127, "RPBE": -6.17}}, "agreement_between_methods": ["The barrier for hopping spans 0.037 eV among these 3 methods, or 15% of their mean size.", "The adsorption energy spans 0.957 eV among these 3 methods, or 14% of their mean size.", "They agree on the sign of each energy that more than one of them gives."], "rates_per_second": {"about": "At 25, 100, 250 and 400 °C, for crossing one copy of that saddle from the site that its barrier counts from, by transition-state theory with no tunnelling or recrossing. Every method takes rev-vdW-DF2's prefactors, which treat the adatom alone, on a held slab, as a quantum harmonic oscillator. The prefactors haven't been checked against measurements, and an error of 0.1 eV in a barrier changes a rate 49-fold at 25 °C and 5.6-fold at 400 °C.", "hopping, in the easiest direction": {"prefactor": "1.4e12, 1.4e12, 1.4e12, 1.4e12 (from vibrations of 1.8, 1.8 and 4.2 THz at the site, and 2.4 and 4.2 THz across the saddle)", "rev-vdW-DF2": "6.4e7, 4.8e8, 4.8e9, 1.7e10", "r²SCAN+rVV10": "3.7e7, 3.1e8, 3.5e9, 1.3e10", "RPBE": "1.6e8, 9.8e8, 7.9e9, 2.5e10", "fastest_over_slowest": "4.2, 3.2, 2.3, 1.9"}}, "routes_in_rev-vdW-DF2": {"barrier for hopping, in the easiest direction": "Routes of this height span the whole plane. On the corrected potential one of them has 2 moves, of 1.7 and 1.7 Å, and advances by (-2.6, -1.5) Å."}, "sites_and_saddles_in_rev-vdW-DF2": {"lowest site": {"nearest_neighbours_A": "3 Ti at 2.51", "height_over_the_clean_slab's_outermost_atom_A": 1.88, "most_displaced_atom_of_the_slab": "Ti, by 0.04 Å", "adatom's_Bader_charge_e": -1.12, "adatom's_Hirshfeld_moment_muB_along_the_top_layer's": 0.02, "change_in_the_work_function_eV": -0.12, "atoms_around_the_adatom_A": "Pt 0.00 0.00 0.00; Ti -1.70 0.00 -1.85; Ti 0.85 1.47 -1.85; Ti 0.85 -1.47 -1.85; N -0.86 1.50 -3.00; N -0.86 -1.50 -3.00; N 1.73 0.00 -3.00; Ti -1.73 2.99 -1.88; Ti -1.73 -2.99 -1.88; Ti 3.46 0.00 -1.88"}, "saddle of the hop": {"energy_over_the_lowest_site_eV": 0.257, "nearest_neighbours_A": "2 Ti at 2.42", "height_over_the_clean_slab's_outermost_atom_A": 1.88, "most_displaced_atom_of_the_slab": "Ti, by 0.09 Å", "adatom's_Bader_charge_e": -1.11, "adatom's_Hirshfeld_moment_muB_along_the_top_layer's": 0.02, "change_in_the_work_function_eV": -0.09, "adatom's_rough_share_of_the_motion_along_the_path": 0.97, "atoms_around_the_adatom_A": "Pt 0.00 0.00 0.00; Ti 1.32 -0.72 -1.90; Ti -1.29 0.78 -1.90; Ti -1.24 -2.14 -1.83; N -0.41 -0.71 -3.05; Ti 1.29 2.24 -1.82; N 2.18 0.79 -3.00; N -0.41 2.28 -3.00"}, "other site 1": {"energy_over_the_lowest_site_eV": 0.072, "nearest_neighbours_A": "3 Ti at 2.51", "height_over_the_clean_slab's_outermost_atom_A": 1.87, "most_displaced_atom_of_the_slab": "N, by 0.07 Å", "adatom's_Bader_charge_e": -1.1, "adatom's_Hirshfeld_moment_muB_along_the_top_layer's": 0.01, "change_in_the_work_function_eV": -0.08, "atoms_around_the_adatom_A": "Pt 0.00 0.00 0.00; Ti 1.70 0.00 -1.84; Ti -0.85 -1.47 -1.84; Ti -0.85 1.47 -1.84; N 0.00 0.00 -3.05; Ti 1.72 -2.98 -1.87; Ti 1.72 2.99 -1.87; Ti -3.45 0.00 -1.87"}}, "clean_surface": {"work_function_eV": {"rev-vdW-DF2": 4.71, "r²SCAN+rVV10": 4.57, "RPBE": 4.34}, "top_layer's_d_band_centre_from_the_Fermi_level_eV": {"rev-vdW-DF2": {"Ti": 1.06}}, "largest_Hirshfeld_moment_of_an_atom_muB": {"rev-vdW-DF2": 0.62, "r²SCAN+rVV10": 0.79, "RPBE": 0.7}}, "free_atom": {"moment_muB": {"rev-vdW-DF2": 2.0, "r²SCAN+rVV10": 2.0, "RPBE": 2.0}, "has_fractional_occupations_in": ["rev-vdW-DF2"]}, "notes_on_the_results": {"doubts": ["For the saddle of the hop, the program warned in rev-vdW-DF2 that it couldn't confirm the electronic state as the lowest.", "For the lowest site, saddle of the hop and other site 1, the program warned in r²SCAN+rVV10 that it couldn't confirm the electronic state as the lowest.", "For the saddle of the hop, the program warned in RPBE that it couldn't confirm the electronic state as the lowest."]}, "run_times": ["r²SCAN+rVV10 relaxation of a clean slab (96 atoms): 1,383 s on 16 vCPUs (AMD EPYC).", "rev-vdW-DF2 relaxation of a clean slab, 2 runs (96 atoms): 55 to 459 s each on 16 vCPUs (AMD EPYC).", "search for sites and paths on the learned potential PET-MAD-S v1.6.0 (97 atoms): 105 s on 8 vCPUs (AMD EPYC).", "rev-vdW-DF2 single points that steer the search in the DFT code, 3 runs (97 atoms): 366 to 1,195 s each on 16 vCPUs (Intel Xeon, Intel Xeon Platinum 8488C).", "search for sites and paths on the learned potential PET-MAD-S v1.6.0, corrected to the DFT points so far, 3 runs (97 atoms): 104 to 234 s each on 8 vCPUs (AMD EPYC).", "rev-vdW-DF2 points that settle a minimum, and its search for lower states, in the DFT code, 2 runs (97 atoms): 1,553 to 1,763 s each on 16 vCPUs (Intel Xeon).", "rev-vdW-DF2 points that settle a saddle, and its search for lower states, in the DFT code (97 atoms): 1,388 s on 16 vCPUs (Intel Xeon).", "rev-vdW-DF2 single point of a clean slab, with the search for lower states, in the DFT code (96 atoms): 538 s on 16 vCPUs (AMD EPYC).", "rev-vdW-DF2 states of a free atom in the DFT code (1 atoms): 52 s on 8 vCPUs (AMD EPYC).", "rev-vdW-DF2 single points for the adatom's vibrations in the DFT code, 2 runs (97 atoms): 518 to 1,267 s each on 16 vCPUs (AMD EPYC, Intel Xeon).", "r²SCAN+rVV10 single point of a clean slab, with the search for lower states, in the DFT code (96 atoms): 1,180 s on 16 vCPUs (AMD EPYC).", "r²SCAN+rVV10 states of a free atom in the DFT code (1 atoms): 323 s on 8 vCPUs (AMD EPYC).", "r²SCAN+rVV10 points that settle a minimum, and its search for lower states, in the DFT code, 2 runs (97 atoms): 3,842 to 4,063 s each on 32 vCPUs (AMD EPYC 9755, Intel Xeon).", "r²SCAN+rVV10 points that settle a saddle, and its search for lower states, in the DFT code (97 atoms): 1,720 s on 32 vCPUs (Intel Xeon).", "RPBE relaxation of a clean slab, 2 runs (96 atoms): 45 to 466 s each on 16 vCPUs (AMD EPYC).", "RPBE single point of a clean slab, with the search for lower states, in the DFT code (96 atoms): 516 s on 16 vCPUs (AMD EPYC).", "RPBE states of a free atom in the DFT code (1 atoms): 31 s on 8 vCPUs (AMD EPYC).", "RPBE points that settle a minimum, and its search for lower states, in the DFT code, 2 runs (97 atoms): 1,431 to 1,704 s each on 16 vCPUs (Intel Xeon, Intel Xeon 6975P-C).", "RPBE points that settle a saddle, and its search for lower states, in the DFT code (97 atoms): 2,341 s on 16 vCPUs (Intel Xeon)."]}